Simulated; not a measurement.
{"formula": "La4SbTe2S", "space_group": "P2/m", "property": "relaxed structure and formation energy", "method": {"name": "r²SCAN+rVV10", "program": "dft"}, "notes": ["A learned potential took the relaxation's first steps, and DFT finished it. No distortion of lower symmetry was looked for, except any that an order of spins or orbitals brings, so the crystal may be unstable against one.", "The values with spin–orbit coupling rest on a further run, with no atom moved. All the others leave it out.", "The hull is built from a list of measured and predicted phases of these elements, in the same method. Most of those were relaxed by a learned potential and then loosely by DFT, which in a few left the potential's cell as it was.", "The states at the Fermi level are averaged over about 0.1 eV.", "A label such as La1 counts that element's sites, in the structure's order.", "The formation energy is relative to double hcp La, rhombohedral Sb, trigonal Te and orthorhombic S₈.", "Our list of phases has no other structure of this formula, so none was compared."], "structure": {"cell": {"a": 7.737, "b": 4.446, "c": 7.848, "beta": 108.97}, "sites": [["La", "2m", 0.2741, 0, 0.7785], ["La", "2n", 0.2597, 0.5, 0.2318], ["Sb", "1a", 0, 0, 0], ["Te", "1f", 0, 0.5, 0.5], ["Te", "1g", 0.5, 0, 0.5], ["S", "1e", 0.5, 0.5, 0]], "relaxed_in": "r²SCAN+rVV10", "before_relaxation": {"source": "a calculated one from the Alexandria database", "space_group": "P2/m", "cell": {"a": 7.758, "b": 4.462, "c": 7.871, "beta": 109.04}, "sites": [["La", "2m", 0.2739, 0, 0.7779], ["La", "2n", 0.2603, 0.5, 0.2318], ["Sb", "1a", 0, 0, 0], ["Te", "1f", 0, 0.5, 0.5], ["Te", "1g", 0.5, 0, 0.5], ["S", "1e", 0.5, 0.5, 0]]}}, "values": {"formation_energy_eV_per_atom": -1.905, "energy_above_hull_meV_per_atom": 38, "cohesive_energy_eV_per_atom": 5.38, "band_gap_eV": 0.0, "states_at_fermi_level_per_eV_per_atom": 0.49, "unenhanced_sommerfeld_coefficient_mJ_per_K2_per_mol_of_atoms": 1.15, "density_g_per_cm3": 6.28, "volume_Å3_per_atom": 31.91, "magnetic_order": "none", "formation_energy_with_spin_orbit_eV_per_atom": -1.903, "band_gap_with_spin_orbit_eV": 0.0, "states_at_fermi_level_with_spin_orbit_per_eV_per_atom": 0.49, "dimensions_of_bonding": 3, "is_polar": false, "nearest_neighbours_Å": {"La–S": 2.99, "La–Sb": 3.15, "La–Te": 3.21}, "neighbours": {"La1": "2 S at 3.01 Å, 1 Sb at 3.15 Å and 3 Te (1 at 3.21 and 2 at 3.35 Å)", "La2": "1 S at 2.99 Å, 2 Sb at 3.15 Å and 3 Te (2 at 3.21 and 1 at 3.35 Å) [LaSTe₃, with angles of 86, 88, 93 and 179°]", "Sb": "6 La at 3.15 Å [octahedron, angles 84 to 96°]", "Te1": "6 La at 3.35 Å", "Te2": "6 La at 3.21 Å", "S": "6 La (2 at 2.99 and 4 at 3.01 Å)"}, "lowest_mixture_of_other_formulas": [{"formula": "La3SbTe2", "space_group": "Immm", "share_of_atoms": 0.75, "formation_energy_eV_per_atom": -1.768, "structure_is_from": "Alexandria"}, {"formula": "LaS", "space_group": "Fm-3m", "share_of_atoms": 0.25, "formation_energy_eV_per_atom": -2.466, "structure_is_from": "the Materials Project"}], "energy_above_that_mixture_meV_per_atom": 38}, "notes_on_the_results": {"notes": ["Through its 3 Te and 2 S, La1 shares edges with 8 La, and corners with 9 La (La–S/Te–La 88 to 180°). Through its 3 Te and 1 S, La2 shares edges with 5 La, and corners with 10 La (La–S/Te–La 88 to 180°). That count leaves out Sb.", "No lower state came from starting with parallel or opposed spins."], "on_the_method": {"known_error": "On compounds with a large volume per atom in our tests, it missed measured formation enthalpies by 0.06 eV per atom and volumes by 1.7% on average. Its competing phases and elements may have used any of our builds. Put on one zero, their energies agreed within 0.13 meV per atom in nine of ten, but about one magnetic run in fifty ended in another state."}}, "run_times": {"relaxation_and_ground_state": ["The learned potential PET-MAD, first guess at the structure, which DFT may not use (8 atoms): 11 s on 4 vCPUs (AMD EPYC).", "r²SCAN+rVV10 single point, 3 runs (8 atoms): from 16 s (120 k-points, light settings) to 21 s (36 k-points, spin-polarised) on 4 vCPUs (AMD EPYC), summing to 53 s.", "r²SCAN+rVV10 single point, 9 runs: from 10 s (8 atoms, 120 k-points, spin-polarised, light settings) to 23 s (16 atoms, 60 k-points, spin-polarised, light settings) on 16 vCPUs (AMD EPYC), summing to 2.0 min.", "r²SCAN+rVV10 relaxation (8 atoms, 144 k-points, 4 steps): 10 s on 16 vCPUs (AMD EPYC).", "r²SCAN+rVV10 single point with band energies (8 atoms, 168 k-points, bands at 265 k-points): 15 s on 16 vCPUs (AMD EPYC).", "r²SCAN+rVV10 single point with density of states (8 atoms, 80 k-points, 640-point k-mesh for the density of states): 17 s on 16 vCPUs (AMD EPYC).", "r²SCAN+rVV10+SOC single point with density of states (8 atoms, 80 k-points, 640-point k-mesh for the density of states): 52 s on 16 vCPUs (AMD EPYC).", "Together these used 61 vCPU-minutes."]}}